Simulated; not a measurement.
{"subject": "Segregation of Ti in place of Co to the coincidence interface of Si-terminated CoSi2(111) with two sheets of graphene", "series": ["Guests in place of Co at the coincidence interface of Si-terminated CoSi2(111) with two sheets of graphene, in which the guest changes", "Ti in place of Co at the interfaces of CoSi2 (fluorite), in which the other material or the faces that meet changes"], "method": "Plane-wave PAW r²SCAN+rVV10, at a cutoff of 510 eV, with no spin–orbit coupling, zero-point energy or entropy. The periodic cell has 192 sites and one guest for every 1.10 nm² of the interface, 11.3 Å from its images. Its size is fixed, and its second interface, whose atoms are held, is 13.9 Å away across the CoSi2. The learned potential PET-MAD proposed forms at the interface from 21 starts. r²SCAN+rVV10 relaxed 6 of those forms, mostly the likeliest to be lowest. The perfect crystal, in a cell of 96 sites, was searched likewise. Throughout, the perfect crystal included, the guest replaces one Co atom. It may prefer another sort of site, which isn't compared here. A guest beside a vacancy wasn't tried, and a large one may lie lower there. Nor was it tried on the sites of the C or inside that, where it may lie lower. Relaxations ran to 0.015 eV/Å, looser than the program's default, on 4 k-points with a Gaussian smearing of 0.25 eV. Each energy is a single point on 27 k-points, at a smearing of 0.15 eV, with a search for lower electronic states, extrapolated to no smearing. In those the program solves a few k-points and interpolates to the rest, which isn't its default, and the search's trials take a coarser mesh. The other cells' meshes are about as dense. The other methods are such single points on r²SCAN+rVV10's lowest structures, scaled to their own volume of CoSi2: rev-vdW-DF2 (390 eV, lengths × 1.0081) and RPBE+D4 (390 eV, lengths × 0.994). Neighbours are an element's atoms up to 1.25 times as far as its nearest. A segregation energy is a form's energy less that of the guest's lowest form in the perfect crystal, so a negative one means that the interface binds it. The perfect crystal's lowest form was also relaxed in r²SCAN in a cell of 324 sites. That changes its lowest energy by -0.12 eV in r²SCAN, and the segregation energies count from there. r²SCAN+rVV10, rev-vdW-DF2 and RPBE+D4 take r²SCAN's change. Whether the guest would dissolve or precipitate isn't tested.", "known_errors": "In our tests on 6 cases at interfaces, twice the area moved the lowest segregation energy by 0.04 eV on average (8% of the mean size, and at most 0.11 eV), and the change in the work of separation by 0.07 eV on average (8% of the mean size, and at most 0.18 eV). Harder searches on other potentials found a form over 0.05 eV lower, in the bulk or at the interface, in none of 20 random cases, and on the faces in 4 of 20. None of those tests had a compound wire or SiO2. ", "lab_check": "Too few measurements could be compared to pass or fail our segregation energies at interfaces. Against the only one, a loosely measured enthalpy at Al's interface with Al₂O₃, r²SCAN bound the guest too weakly, by 57% of the measured size.", "clean_interface": {"method": "r²SCAN+rVV10", "surface_cells_of_wire_and_partner": [3, 7], "angle_between_their_shortest_lattice_vectors_deg": 10.9, "wire_strain_percent": 0, "partner_principal_strains_percent": [0.1, 0.1], "wire_thickness_A": 13.9, "partner_thickness_A": 6.7, "wire_atoms_in_a_full_layer": 27, "wire_atoms_added_at_the_interface": 0, "wires_outer_layers": [{"atoms": 27, "spacing_from_the_partners_first_layer_A": 4.1}], "pairs_across_the_interface": {"Co-C": {"shortest_A": 4.15}, "Si-C": {"shortest_A": 3.4}}, "a_layer_of_the_wire": "It has 3 planes, over which its values are means. The outermost plane is 3.41 Å from the partner's first layer.", "work_of_separation_J_m2": 0.4, "work_of_parting_one_layer_within_the_wire_J_m2": 3.67, "found_by": "learned potentials' searches over translations and the number of the wire's formula units, with the lowest forms relaxed in r²SCAN+rVV10. The orientation and termination were chosen, and the interface was kept sharp."}, "doubts": ["Some of these results are doubtful; see the notes after them."], "in_the_perfect_crystal": [{"form": "off its site, with one Co site left empty 2.7 Å away", "r²SCAN+rVV10": {"site_without_the_guest": {"neighbours": "8 Si at a mean 2.30 Å", "Voronoi_volume_A3": 10.5}, "guest_off_that_site_A": 2.69, "guest_to_neighbours_A": {"Si": [2.46, 2.46, 2.46, 2.46, 2.46, 2.47, 2.47, 2.47], "Co": [2.57, 2.6, 2.6, 2.6, 2.6]}, "guest_Voronoi_volume_A3": 11.0, "largest_move_of_the_host_A": 0.18, "guest_Bader_charge_e": 1.23}}], "at_the_interface": [{"form": "in place of Co, 0.5 Å from the plane", "such_places_per_nm2": 8.2, "note": "The boundary slid or rebuilt around the guest, so this energy belongs to the cell's coverage and not to a lone atom.", "r²SCAN+rVV10": {"site_without_the_guest": {"neighbours": "7 Si at a mean 2.28 Å", "Voronoi_volume_A3": 12.6}, "guest_off_that_site_A": 2.96, "guest_to_neighbours_A": {"C": [2.46, 2.48, 2.5, 2.53, 2.57, 2.58], "Si": [2.51, 2.53, 2.54, 2.65], "Co": [2.79, 2.82]}, "guest_Voronoi_volume_A3": 14.4, "largest_move_of_the_host_A": 0.84, "guest_Bader_charge_e": 1.38, "segregation_energy_eV": -1.27}}, {"form": "in place of Co, 1.7 Å from the plane", "such_places_per_nm2": 8.2, "r²SCAN+rVV10": {"site_without_the_guest": {"neighbours": "7 Si at a mean 2.28 Å", "Voronoi_volume_A3": 12.6}, "guest_off_that_site_A": 0.83, "guest_to_neighbours_A": {"Si": [2.55, 2.55, 2.56, 2.56, 2.57, 2.89, 2.9], "Co": [3.34, 3.35, 3.8, 3.85], "C": [3.49, 3.54, 3.65, 3.75, 3.85, 3.9, 4.11, 4.19, 4.35]}, "guest_Voronoi_volume_A3": 18.8, "largest_move_of_the_host_A": 0.94, "guest_Bader_charge_e": 1.25, "segregation_energy_eV": -0.25}}], "lowest_form": {"segregation_energy_eV": {"r²SCAN+rVV10": -0.25, "rev-vdW-DF2": -0.09, "RPBE+D4": -0.75}, "agreement": "The methods agree on the sign. In r²SCAN+rVV10, rev-vdW-DF2 and RPBE+D4 the interface binds the guest. They span 0.66 eV, or 88% of the largest."}, "cohesion": {"method": "The cell is parted between its two materials by 13 Å of vacuum, with a dipole correction, and relaxed. The change in the work of separation is the guest's energy on the faces less that in its lowest form at the interface (Rice and Wang's measure), so a positive one strengthens it and a negative one embrittles it. This is ideal brittle parting, with no plasticity, and it matters only as far as the guest gathers there. r²SCAN+rVV10 relaxed 3 of the potential's forms on the faces. The two materials stay joined at the cell's second interface.", "lab_check": "This sort missed its lab check, of the sign of a guest's effect on adhesion. With the guest in the lowest form that counted on either face, r²SCAN (in some cases r²SCAN+rVV10) had the right sign in 12 of 13 cases where it lowers a measured adhesion, and in 6 of 11 where it raises one (3 of 11 before we found values on oxides' faces unsound, and stopped counting them). With the guest kept on the wire's face those were 9 of 13 and 9 of 11. Most of the measurements are loose, and a bare face can be far more reactive than a real one.", "with_the_guest_on_the_face_of_the_wire": {"form": "2.1 Å beneath the outermost plane of the face of CoSi2, with one Co site left empty 2.6 Å away", "r²SCAN+rVV10": {"site_without_the_guest": {"neighbours": "7 Si at a mean 2.28 Å"}, "guest_off_that_site_A": 2.63, "guest_to_neighbours_A": {"Si": [2.44, 2.45, 2.45, 2.45, 2.46, 2.46, 2.49, 2.7], "Co": [2.61, 2.61, 2.62, 2.62, 2.62]}, "guest_Voronoi_volume_A3": 11.4, "largest_move_of_the_host_A": 0.75, "guest_Bader_charge_e": 1.25, "change_in_work_function_eV": -0.22, "segregation_energy_eV": -0.29}, "change_in_work_of_separation_eV_per_guest": {"r²SCAN+rVV10": -0.04, "rev-vdW-DF2": -0.13, "RPBE+D4": 0.09}, "at_this_coverage": {"r²SCAN+rVV10": {"J_m2": -0.01, "percent_of_the_clean_work": -1.5}}, "agreement": "The methods disagree on the sign. In rev-vdW-DF2 it lowers the work of this parting, which may not be the easiest. In RPBE+D4 it raises the work of this parting, which may not be the easiest. In r²SCAN+rVV10 the value is within 0.05 eV of zero. They span 0.22 eV, or 169% of the largest.", "on_another_form": "In RPBE+D4 the change is that of another of r²SCAN+rVV10's forms there, which lies lower in that method."}, "with_the_guest_on_the_face_of_the_other_material": "No form there counted, so there's no value, though that parting may be the easier one."}, "structure": {"about": "The lowest form at the interface, relaxed in r²SCAN+rVV10, in Å, from the guest outwards. The interface is normal to z.", "cell": [[5.63, 9.751, 0.0], [-11.259, 0.0, 0.0], [0.0, 0.0, 20.642]], "atoms": "Ti 0.00 0.00 0.00; Si -1.50 1.33 -1.57; Si -2.17 -1.26 0.45; Si 0.43 -1.98 -1.56; Si 0.47 2.52 -0.01; Si 2.41 -0.89 -0.02; Si 2.20 1.25 -1.39; Si 0.35 0.19 -2.88; Co -3.27 0.23 -0.65; Co -1.42 -2.97 -0.64; C 0.05 0.94 3.36; C 1.13 0.01 3.36; C -1.29 0.47 3.38; C 0.86 -1.39 3.37; Co -1.47 3.43 -0.70; Co 2.26 -3.03 -0.71; C -1.55 -0.92 3.40; C -0.48 -1.85 3.40; C 0.32 2.33 3.37; Si -3.40 2.43 -0.08; C 2.47 0.47 3.35; Si -3.38 -1.97 -1.54; Si 0.42 -4.18 -0.08; Co 2.31 3.48 -0.73; Co 4.17 0.23 -0.73; Co -1.47 1.29 -3.80; Co 0.39 -1.94 -3.79; C -2.36 1.40 3.37; Co 2.22 1.27 -3.69; Si -3.35 0.21 -3.00; Si -1.48 -3.03 -2.99; C 1.93 -2.31 3.37; C -2.90 -1.38 3.40; C 1.66 2.80 3.36; C 2.73 1.87 3.35; C -0.75 3.26 3.37; C -0.75 -3.24 3.39; Si 0.40 4.55 -1.49; Si 4.18 2.40 -0.10; Si -1.48 3.46 -3.01; Si 4.15 -1.95 -1.49; Si 2.27 -3.03 -3.02; C -2.09 2.80 3.36; Si -1.48 -0.87 -4.55; C 3.54 -0.45 3.36; C 3.27 -1.85 3.36; C -3.70 0.94 3.38; Si 2.27 3.47 -3.00; Si 0.40 2.38 -4.52; Si 4.15 0.21 -3.01; Si 2.27 -0.87 -4.52; C -3.97 -0.45 3.39; C 1.66 -3.71 3.37; Si -5.22 -0.87 -0.10; Si -3.35 -4.11 -0.10; C 0.32 -4.17 3.37; C -3.17 -2.78 3.39; Co -3.35 -1.95 -3.78; C -2.09 -3.71 3.39; C 1.93 4.19 3.37; C -0.48 4.65 3.36; C 4.07 2.33 3.35; Co 0.40 4.54 -3.77; C 4.88 0.01 3.37; C -3.16 3.72 3.36; Co 4.14 -1.95 -3.78; Co -5.24 -3.04 -0.76; Si -3.35 2.38 -4.52; Si 0.40 -4.12 -4.52; C 5.15 1.40 3.36; C 2.73 -4.63 3.35; C -5.31 -0.92 3.38; Si 4.16 4.59 -1.47; Si 6.06 1.29 -1.47; Si -1.48 1.30 -6.09; Si 0.40 -1.95 -6.08; C -4.51 -3.24 3.38; Si 4.12 2.37 -4.48; Si 2.27 1.30 -6.03; C 3.27 4.65 3.37; C 4.34 3.72 3.36; C -0.14 -0.40 6.71; C 0.13 0.99 6.70; Si -5.24 -3.04 -3.04; C 0.93 -1.33 6.71; C -5.58 -2.31 3.37; C -1.48 -0.87 6.71; Si -5.23 -0.87 -4.52; Si -3.36 -4.12 -4.52; Co 6.03 3.46 -0.73; C 1.47 1.45 6.70; C -0.94 1.92 6.70; Co -1.48 -0.87 -6.84; C 2.27 -0.87 6.71; C -2.55 0.06 6.71; C 2.54 0.53 6.71; Si -3.35 -1.95 -6.08; Co 4.15 4.56 -3.77; Co 6.03 1.29 -3.77; Co 0.41 2.38 -6.82; C -2.28 1.45 6.71; Co 2.28 -0.86 -6.82; C 0.67 -2.72 6.70; C -1.75 -2.26 6.71; C -0.67 -3.19 6.70; C -4.77 -4.64 3.37; C 1.74 2.85 6.70; C -0.67 3.31 6.70; C 6.49 1.87 3.36; Si 6.02 3.46 -3.01; Si 0.40 4.55 -6.08; Si 0.40 0.22 -7.59; Si 4.15 -1.95 -6.08; C 3.35 -1.80 6.71; C 0.67 3.78 6.70; C -3.89 -0.40 6.70; C 3.88 0.99 6.71; C 5.68 4.19 3.37; C 1.74 -3.65 6.70; C -3.09 -2.72 6.71; C -3.36 2.38 6.71; Co -3.36 2.38 -6.82; Co 0.40 -4.12 -6.82; C 3.08 -3.19 6.71; C 3.08 3.31 6.71; C -4.16 -1.80 6.70; C -1.75 4.24 6.71; C -0.94 -4.58 6.70; C -6.92 -2.78 3.36; C 6.75 3.26 3.36; Si -7.11 -4.13 -0.07; C 4.15 2.38 6.71; C 4.69 -1.33 6.70; C -3.09 3.78 6.71; Co 4.14 2.38 -6.79; Si -3.36 0.22 -7.59; Si -1.48 -3.04 -7.59; C 4.96 0.06 6.70; C -4.96 0.53 6.70; Si -1.47 3.47 -7.59; Si 2.28 -3.03 -7.59; C -3.36 -4.12 6.71; Co -5.23 -0.87 -6.82; Co -3.35 -4.12 -6.82; Si 2.28 3.46 -7.59; Si 4.15 4.55 -6.07; Si 4.15 0.22 -7.59; Si 6.03 1.30 -6.07; C 3.35 4.70 6.71; C -5.50 -2.26 6.70; C -7.19 -4.17 3.35; C 5.49 2.85 6.71; Si 7.92 4.55 -1.48; Si -1.48 -0.87 -9.11; C -4.70 -4.58 6.71; Si -7.11 -4.12 -4.53; Si 0.40 2.38 -9.11; Si 2.27 -0.87 -9.12; C -5.77 -3.65 6.71; C 6.56 1.92 6.71; Si -5.23 -3.03 -7.59; C 5.76 4.24 6.70; Co 7.91 4.55 -3.77; Co 0.40 0.22 -9.88; Si -3.36 2.38 -9.12; Si 0.40 -4.12 -9.11; Si 6.02 3.46 -7.59; Si 4.15 2.38 -9.11; Si -1.48 1.30 10.11; Si 0.40 -1.95 10.11; Co -3.36 0.21 -9.88; Co -1.48 -3.03 -9.88; Si 2.27 1.30 10.11; Si -5.23 -0.87 -9.11; Si -3.36 -4.12 -9.12; Co -1.48 3.47 -9.88; Co 2.27 -3.04 -9.88; C -7.11 -4.12 6.71; Co -7.11 -4.12 -6.82; Co 2.27 3.46 -9.88; Co 4.15 0.22 -9.88; Si -3.36 -1.95 10.11; C 7.10 4.70 6.70; Si 7.90 4.55 -6.08; Si 0.40 4.55 10.11; Si 4.15 -1.95 10.11; Co -5.23 -3.03 -9.88; Si 4.15 4.55 10.11; Si 6.03 1.30 10.11; Co 6.03 3.47 -9.88; Si -7.11 -4.12 -9.11; Si 7.90 4.55 10.11"}, "notes_on_the_results": {"doubts": ["A form at the interface that relaxed about 1.0 eV lower isn't counted, since in it the host slid or rebuilt."]}, "run_times": ["r²SCAN+rVV10 stresses of the perfect crystal, for its lattice, in the DFT code (3 atoms): 8 s on 16 vCPUs (AMD EPYC).", "relaxations with the learned potential PET-MAD, which propose the guest's sites, 3 runs (96 to 192 atoms): 155 to 354 s each on 16 vCPUs (AMD EPYC).", "r²SCAN+rVV10 relaxation, 22 runs (96 to 192 atoms): 94 to 3,784 s each on 8 vCPUs (AMD EPYC, AMD EPYC 9755, Intel Xeon).", "r²SCAN+rVV10 single point, with a search for lower electronic states, in the DFT code, 2 runs (96 atoms): 519 to 682 s each on 8 vCPUs (Intel Xeon).", "rev-vdW-DF2 stresses of the perfect crystal, for its lattice, in the DFT code (3 atoms): 11 s on 16 vCPUs (AMD EPYC).", "rev-vdW-DF2 single point, with a search for lower electronic states, in the DFT code, 2 runs (96 atoms): 304 to 325 s each on 8 vCPUs (AMD EPYC).", "RPBE+D4 stresses of the perfect crystal, for its lattice, in the DFT code (3 atoms): 8 s on 16 vCPUs (AMD EPYC).", "RPBE+D4 single point, with a search for lower electronic states, in the DFT code, 2 runs (96 atoms): 206 to 265 s each on 8 vCPUs (AMD EPYC).", "r²SCAN+rVV10 single point, with a search for lower electronic states, in the DFT code, 3 runs (192 atoms): 673 to 1,043 s each on 16 vCPUs (AMD EPYC, AMD EPYC 9755).", "rev-vdW-DF2 single point, with a search for lower electronic states, in the DFT code (192 atoms): 651 s on 16 vCPUs (Intel Xeon).", "rev-vdW-DF2 single point, with a search for lower electronic states, in the DFT code, 2 runs (192 atoms): 21 to 27 s each on one H200.", "RPBE+D4 single point, with a search for lower electronic states, in the DFT code (192 atoms): 436 s on 16 vCPUs (AMD EPYC).", "RPBE+D4 single point, with a search for lower electronic states, in the DFT code, 2 runs (192 atoms): 22 to 26 s each on one H200.", "r²SCAN+rVV10 single point, with a search for lower electronic states, in the DFT code (192 atoms): 79 s on one H200.", "r²SCAN+rVV10 single point, with a search for lower electronic states, in the DFT code, 3 runs (192 atoms): 84 to 87 s each on one H100.", "rev-vdW-DF2 single point, with a search for lower electronic states, in the DFT code, 2 runs (192 atoms): 30 to 34 s each on one H100.", "RPBE+D4 single point, with a search for lower electronic states, in the DFT code, 2 runs (192 atoms): 25 to 30 s each on one H100.", "r²SCAN relaxation (96 atoms): 140 s on 8 vCPUs (Intel Xeon).", "r²SCAN single point, with a search for lower electronic states, in the DFT code, 2 runs (96 atoms): 340 to 1,186 s each on 8 vCPUs (AMD EPYC, Intel Xeon).", "r²SCAN relaxation (324 atoms): 19 s on one H100.", "r²SCAN single point, with a search for lower electronic states, in the DFT code, 2 runs (324 atoms): 81 to 88 s each on one H100."]}